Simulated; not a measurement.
{"formula": "BiMgIO6", "space_group": "P312", "property": "band gap", "method": {"name": "HSE06, without phonons or spin–orbit coupling, but for the values that name the coupling", "program": "dft", "known_error": "In our tests on 56 compounds of Tl, Pb or Bi, HSE06 without spin–orbit coupling missed the measured gap by 0.5 eV on average, and was usually too wide."}, "notes": ["HSE06's band edges were sought on its k-mesh, at points where the ground state's bands lie at or near their edges, and where its own levels pointed to a narrower gap. So a place that symmetry doesn't fix is usually taken from those bands, and is only rough.", "The change that spin–orbit coupling makes to the gap is from HSE06 made self-consistent with it.", "In our tests on 16 gaps under 4 eV, HSE06 with the coupling was 0.2 eV narrower than measured on average, and it can be 1 eV narrower in an ionic crystal.", "Coordinates of k are in the reciprocal axes of the conventional cell."], "structure": {"cell": {"a": 5.225, "c": 4.936}, "sites": [["Bi", "1a", 0, 0, 0], ["Mg", "1d", "1/3", "2/3", 0.5], ["I", "1f", "2/3", "1/3", 0.5], ["O", "6l", 0.3796, 0.0252, 0.7151]], "relaxed_in": "r²SCAN", "starting_structure": "a calculated one from the Alexandria database"}, "values": {"band_gap_eV": 3.03, "gap_type": "indirect", "valence_top_at": "near k = (0.66, −0.33, 0.16)", "conduction_bottom_at": "near k = (0.66, −0.32, 0.24)", "least_direct_gap_eV": 3.08, "least_direct_gap_at": "near k = (0.66, −0.33, 0.19)", "band_gap_with_spin_orbit_eV": 2.47, "gap_type_with_spin_orbit": "indirect, but nearly direct", "least_direct_gap_with_spin_orbit_eV": 2.49}, "ground_state": {"method": "r²SCAN", "program": "dft", "energy_above_hull_meV_per_atom": 0, "band_gap_eV": 2.28, "band_gap_with_spin_orbit_eV": 1.79, "magnetic_order": "none"}, "notes_on_the_results": {"notes": ["At their nearest, the two edges' k-points lie 0.11 Å⁻¹ apart."]}, "run_times": {"this_property": ["HSE06 single point with band energies, 2 runs (9 atoms): 10 s (4×4×4 k-mesh, bands at 4 k-points) and 14 s (96 k-points, bands at 3 k-points) on 16 vCPUs (AMD EPYC).", "HSE06+SOC single point with band energies (9 atoms, 4×4×4 k-mesh, bands at 4 k-points): 2.0 min on 16 vCPUs (AMD EPYC).", "Together these used 39 vCPU-minutes."]}}